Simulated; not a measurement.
{"formula": "La4AgTe2Se", "space_group": "P2/m", "property": "magnetic moments under pressure", "method": {"name": "r²SCAN+rVV10, from cells of slightly less and more volume with the shape and atoms relaxed, at 0 K", "program": "dft", "known_error": "In our tests of r²SCAN on three strongly magnetic metals, the net moment's fall with pressure was within 12% of the measured one in two of them, but three times too small in YFe₂, and in 29 crystals whose d ln m/d ln V was 1 or more, another meta-GGA found no magnetic order in half, and typically differed by a factor of two in the rest."}, "notes": ["The values leave out spin–orbit coupling."], "caution": "Some of these results are doubtful; see the notes after them.", "structure": {"cell": {"a": 7.777, "b": 4.404, "c": 7.823, "beta": 109.14}, "sites": [["Ag", "1a", 0, 0, 0], ["La", "2m", 0.2614, 0, 0.7658], ["La", "2n", 0.2459, 0.5, 0.235], ["Te", "1f", 0, 0.5, 0.5], ["Te", "1g", 0.5, 0, 0.5], ["Se", "1e", 0.5, 0.5, 0]], "relaxed_in": "r²SCAN+rVV10", "starting_structure": "a calculated one from the Alexandria database"}, "values": {"log_moment_slope_with_log_volume": null, "hydrostatic_bulk_modulus_GPa": 59.5}, "ground_state": {"method": "r²SCAN+rVV10", "program": "dft", "energy_above_hull_meV_per_atom": 43, "magnetic_order": "ferromagnetic", "kind_of_order_is_decided_in_this_method": false}, "notes_on_the_results": {"notes": ["With 2% less and more volume (steps of 0.02 in ln V), and the shape and atoms relaxed, in the same magnetic order, the pressure changes by +1.24 and −1.14 GPa, which is a bulk modulus of 59.5 GPa. Each 1% of volume changes a by 0.34%, b by 0.33% and c by 0.34%, and the angles too.", "The integral of the spin density's size, which is 0.07 μB per atom, changes by −24.10% when squeezed and by +12.77% when stretched. Those make no single slope, as where the spin state changes. The squeezed side alone gives a d ln m/d ln V of 12.05 and the stretched side 6.38, and neither counts as a result.", "The remaining notes are on the crystal's structure and ground state.", "DFT often gives a metal weak moments that the real one lacks, so this one's may not be real."]}, "run_times": {"this_property": ["r²SCAN+rVV10 relaxation in a fixed cell, 9 runs (8 atoms, 336 k-points, spin-polarised): from 35 s (2 steps) to 3.3 min (3 steps) on 16 vCPUs, summing to 16 min."]}}